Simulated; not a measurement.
{"material": "amorphous SiO₂/largely crystalline HfO₂ with an oxide layer of 75% Ac and 25% Mg", "family": "dipole layers between amorphous silica and largely crystalline hafnia", "design": {"dopant": "Mg", "codopant": "Ac", "share": 75}, "added_cations_1e14_per_cm2": {"Ac": 5.44, "Mg": 1.81}, "method": "Learned potentials made this structure. NEP89 quenched the two films, and PET-MAD relaxed them, and then, with every mass set to 25 u, melted the middle of the stack at 5000 K, held it at 3200 K for 4.5 ps, cooled it to 1400 K in 9 ps and then to 100 K, and relaxed it. r²SCAN at 500 eV (PAW, Γ point, dipole correction) then relaxed it for up to 12 steps, towards 0.12 eV/Å. Atoms tagged 0 stayed where the potentials put them, and those tagged 2 moved as one body. The undoped stacks' and crystalline oxides' values were calculated beforehand in the DFT code, with the same PAW files. A threshold shift is the vacuum step of a blank, which is the same stack with a layer of HfO₂, less this stack's.", "check_against_measurements": "This method missed its check: for six elements, differences between mean shifts were 0.32 V off, where 0.25 was allowed and predicting no change gives 0.44. That supports a large change's direction, and not its size. The other quantities are unchecked. No measured shift was compared for Ac.", "limits": "There is no silicon channel, gate metal or fixed charge, and the layer was put at the interface by hand. The potentials have no explicit long-range electrostatics. PET-MAD's energies favour large dipoles more than r²SCAN's do, so it probably exaggerates differences between layers. The slab's free faces can set its gap. The melt's height is fixed by an assumed volume for each oxide, which the added thickness mostly repeats.", "note": "This is one small glass. Its step scatters from glass to glass by 0.6 to 1.2 V, depending on the layer, so only the mean of many is a prediction. A state's shares are as the DFT code divides it among the atoms, and another division would give other shares.", "zero_of_the_shifts": "The blank only adds HfO₂ to HfO₂, which should shift nothing, yet its vacuum step lies 0.26 ± 0.05 V from that of the stack with no layer, for an unknown cause. So the zero of these shifts is unsure by about that much, and those from the blank were mostly more negative than the measured ones.", "threshold_shift_of_all_cells_V": {"mean": -0.437, "standard_error": 0.076, "cells": 127, "mean_from_the_stack_with_no_layer": -0.168}, "r2SCAN": {"vacuum_step_hafnia_less_silica_eV": 0.531, "slab_gap_eV": 3.11, "highest_filled_state_shares": {"O": 0.95, "Si": 0.01, "Hf": 0.02, "Ac": 0.01, "Mg": 0.0}, "lowest_empty_state_shares": {"O": 0.6, "Si": 0.38, "Hf": 0.0, "Ac": 0.03, "Mg": 0.0}, "threshold_shift_V": -1.797, "largest_force_left_eV_per_angstrom": 0.207, "dopants": {"Ac": {"effective_coordination_number": 5.71, "oxygen_bond_angstrom": 2.541, "share_of_its_oxygens_on_Si": 0.56, "share_of_its_oxygens_on_Hf": 0.44}, "Mg": {"effective_coordination_number": 4.42, "oxygen_bond_angstrom": 1.984, "share_of_its_oxygens_on_Si": 0.33, "share_of_its_oxygens_on_Hf": 0.56}}, "Si_O_Si_bridges": 42, "oxygens_on_one_Si": 12, "O_O_bonds": 0}, "structure_from_the_learned_potentials": {"cell_angstrom": [10.5, 10.5, 30.0], "elements": "O O Si O O O O O O Si Si O Si Si Si O O O Si O O O Si O O O Si Si O O Si O O O Si O Si O O Si O O O O O Si O Si O Si Si O O Si Si Si O O O O O Si O O O O Si Si O O O O Hf O O Hf Hf O O Hf O O O Hf O O O O O O O O O Hf O O O Hf Hf O O Hf O Hf O O Hf O Hf O Hf O O O Hf O Hf Hf O O O O O Hf Hf O Hf Hf Hf Hf O O O O O O Hf O O O O Hf O O O Ac Mg Ac O O Ac O O Ac O Ac O O Ac Mg O O O", "tags": "0111101110000010111110111110000101101110001000100110001101101110110101012112212111112221121122221122211112222121211112222211211211111122112222221111111111111111111", "positions_angstrom": [[4.499, 5.243, 8.303], [2.134, 2.577, 9.743], [5.438, 4.568, 12.318], [7.276, 0.134, 18.728], [8.367, 1.983, 14.776], [5.368, 9.921, 8.133], [6.569, 4.852, 13.352], [9.116, 0.002, 10.46], [1.257, 5.61, 12.493], [0.792, 3.009, 8.953], [7.914, 2.068, 6.679], [8.447, 5.785, 8.812], [2.76, 0.124, 5.939], [0.438, 2.083, 6.168], [9.211, 6.536, 10.031], [2.792, 8.955, 5.525], [9.939, 6.579, 13.858], [8.333, 7.914, 10.399], [10.102, 5.375, 12.824], [9.356, 5.6, 11.374], [10.222, 8.81, 11.962], [0.823, 3.657, 5.784], [3.809, 8.347, 11.028], [5.92, 1.112, 10.149], [7.624, 9.348, 12.53], [5.272, 2.968, 12.046], [2.215, 1.974, 11.24], [3.788, 9.513, 8.326], [1.086, 4.467, 8.234], [6.609, 2.054, 5.674], [2.963, 7.455, 6.356], [4.278, 7.183, 10.048], [4.731, 3.863, 6.049], [2.121, 3.206, 12.264], [4.351, 5.59, 9.867], [4.02, 1.155, 5.52], [2.567, 4.761, 12.052], [7.185, 5.912, 18.427], [0.374, 1.509, 14.183], [8.201, 5.135, 7.355], [9.337, 1.757, 5.926], [6.716, 5.608, 6.786], [9.04, 1.873, 12.266], [8.079, 3.522, 7.383], [2.84, 0.066, 7.558], [6.01, 0.874, 8.548], [5.603, 5.127, 10.779], [5.057, 2.26, 6.206], [9.622, 5.495, 6.585], [9.82, 1.42, 10.977], [5.157, 1.468, 11.559], [3.342, 8.028, 7.833], [1.396, 0.926, 5.478], [5.08, 5.308, 6.774], [9.579, 2.326, 13.778], [6.761, 6.875, 17.069], [7.493, 1.018, 7.87], [0.904, 0.961, 11.279], [2.387, 8.19, 11.723], [1.676, 6.366, 6.373], [2.961, 5.007, 10.489], [6.037, 9.482, 12.933], [9.994, 2.65, 9.898], [4.261, 6.503, 5.975], [3.445, 9.551, 9.902], [0.136, 7.054, 9.507], [0.707, 5.04, 6.722], [8.748, 9.115, 11.417], [0.707, 1.94, 7.75], [9.804, 3.958, 13.536], [5.08, 1.998, 7.819], [5.76, 0.567, 12.742], [9.087, 4.786, 22.983], [5.713, 10.31, 20.878], [2.159, 2.338, 16.866], [3.836, 2.2, 24.088], [7.336, 2.2, 24.09], [4.339, 3.552, 16.098], [5.585, 6.149, 24.463], [1.938, 9.042, 19.192], [4.424, 1.953, 18.574], [7.671, 8.253, 19.757], [8.115, 7.342, 16.367], [9.151, 9.514, 19.006], [0.332, 8.923, 22.707], [9.088, 3.344, 24.512], [3.835, 8.922, 22.704], [2.156, 5.701, 16.065], [6.074, 1.535, 16.153], [3.84, 6.2, 22.504], [9.561, 2.534, 19.776], [0.549, 0.085, 18.849], [7.33, 8.921, 22.705], [9.08, 10.035, 22.99], [7.334, 6.202, 22.504], [9.081, 0.9, 24.462], [2.033, 4.994, 20.916], [0.49, 6.204, 20.302], [5.583, 10.038, 22.993], [7.34, 3.672, 22.696], [2.085, 3.342, 24.506], [0.539, 1.358, 20.45], [5.51, 2.27, 20.823], [8.909, 4.166, 18.713], [8.974, 5.411, 20.592], [0.336, 6.203, 22.503], [5.588, 4.788, 22.981], [5.584, 0.904, 24.469], [0.332, 7.445, 24.093], [9.082, 0.065, 20.781], [3.834, 7.446, 24.093], [3.847, 9.878, 19.007], [9.08, 8.59, 24.517], [5.614, 5.032, 20.829], [2.803, 4.217, 17.112], [2.091, 10.273, 20.919], [7.108, 6.445, 20.393], [0.334, 2.199, 24.086], [2.083, 6.146, 24.459], [3.838, 3.67, 22.694], [2.084, 0.9, 24.46], [0.332, 0.952, 22.503], [5.237, 7.438, 20.117], [7.284, 1.458, 20.341], [7.33, 7.446, 24.094], [2.234, 2.283, 20.288], [4.172, 1.571, 16.678], [2.083, 10.034, 22.988], [5.77, 9.162, 19.242], [3.762, 5.982, 20.392], [2.301, 7.362, 20.189], [5.944, 8.318, 17.38], [3.483, 10.368, 15.936], [1.984, 8.349, 17.38], [3.841, 0.952, 22.505], [2.083, 8.589, 24.515], [3.852, 1.106, 20.367], [3.853, 4.861, 18.731], [7.331, 0.952, 22.506], [0.336, 3.672, 22.692], [5.581, 8.593, 24.522], [2.087, 4.786, 22.981], [9.084, 6.148, 24.461], [5.586, 3.346, 24.508], [1.471, 8.465, 14.79], [3.698, 7.893, 15.691], [5.341, 3.587, 19.353], [0.928, 9.115, 9.874], [9.419, 9.693, 17.017], [0.296, 5.214, 18.605], [6.822, 3.862, 15.506], [3.936, 5.113, 12.866], [10.449, 8.0, 19.428], [7.453, 10.26, 15.797], [5.813, 9.014, 14.421], [1.065, 0.171, 15.989], [5.071, 8.694, 11.921], [5.691, 6.056, 16.211], [10.445, 6.747, 16.311], [0.936, 7.79, 13.111], [8.88, 4.339, 16.794], [3.558, 1.13, 11.451], [7.205, 3.106, 19.048]]}, "structure_after_r2SCAN": {"cell_angstrom": [10.5, 10.5, 30.0], "elements": "O O Si O O O O O O Si Si O Si Si Si O O O Si O O O Si O O O Si Si O O Si O O O Si O Si O O Si O O O O O Si O Si O Si Si O O Si Si Si O O O O O Si O O O O Si Si O O O O Hf O O Hf Hf O O Hf O O O Hf O O O O O O O O O Hf O O O Hf Hf O O Hf O Hf O O Hf O Hf O Hf O O O Hf O Hf Hf O O O O O Hf Hf O Hf Hf Hf Hf O O O O O O Hf O O O O Hf O O O Ac Mg Ac O O Ac O O Ac O Ac O O Ac Mg O O O", "tags": "0111101110000010111110111110000101101110001000100110001101101110110101012112212111112221121122221122211112222121211112222211211211111122112222221111111111111111111", "positions_angstrom": [[4.499, 5.243, 8.303], [2.132, 2.564, 9.732], [5.495, 4.635, 12.318], [7.506, 1.251, 18.997], [8.319, 2.473, 14.78], [5.368, 9.921, 8.133], [6.591, 4.931, 13.383], [9.062, 0.154, 10.485], [1.328, 5.68, 12.39], [0.792, 3.009, 8.953], [7.914, 2.068, 6.679], [8.447, 5.785, 8.812], [2.76, 0.124, 5.939], [0.438, 2.083, 6.168], [9.246, 6.657, 9.944], [2.792, 8.955, 5.525], [10.166, 6.856, 13.846], [8.412, 8.087, 10.223], [10.216, 5.661, 12.787], [9.411, 5.878, 11.36], [10.176, 8.947, 11.936], [0.823, 3.657, 5.784], [3.763, 8.42, 11.055], [5.914, 1.112, 10.136], [7.544, 9.343, 12.431], [5.313, 3.057, 11.928], [2.219, 2.014, 11.257], [3.788, 9.513, 8.326], [1.086, 4.467, 8.234], [6.609, 2.054, 5.674], [2.963, 7.455, 6.356], [4.27, 7.249, 10.086], [4.731, 3.863, 6.049], [2.163, 3.261, 12.25], [4.396, 5.651, 9.877], [4.02, 1.155, 5.52], [2.618, 4.809, 12.02], [7.543, 6.938, 18.656], [0.311, 1.859, 14.131], [8.201, 5.135, 7.355], [9.337, 1.757, 5.926], [6.716, 5.608, 6.786], [8.983, 2.083, 12.261], [8.079, 3.522, 7.383], [2.84, 0.066, 7.558], [6.01, 0.874, 8.548], [5.667, 5.237, 10.779], [5.057, 2.26, 6.206], [9.622, 5.495, 6.585], [9.795, 1.536, 11.031], [5.17, 1.538, 11.547], [3.342, 8.028, 7.833], [1.396, 0.926, 5.478], [5.08, 5.308, 6.774], [9.514, 2.676, 13.734], [6.996, 7.72, 17.227], [7.493, 1.018, 7.87], [0.873, 1.048, 11.33], [2.319, 8.306, 11.701], [1.676, 6.366, 6.373], [3.015, 5.018, 10.448], [6.014, 9.582, 12.966], [9.994, 2.712, 9.891], [4.261, 6.503, 5.975], [3.424, 9.595, 9.886], [0.151, 7.126, 9.323], [0.707, 5.04, 6.722], [8.711, 9.222, 11.36], [0.707, 1.94, 7.75], [9.782, 4.268, 13.451], [5.08, 1.998, 7.819], [5.806, 0.674, 12.732], [9.292, 6.03, 23.154], [5.809, 11.409, 21.031], [2.343, 3.044, 17.072], [4.04, 3.443, 24.26], [7.54, 3.444, 24.262], [4.586, 4.11, 16.217], [5.789, 7.392, 24.635], [2.109, 10.193, 19.35], [4.431, 3.313, 18.744], [7.881, 9.378, 19.914], [8.289, 8.195, 16.408], [9.347, 10.638, 19.178], [0.536, 10.166, 22.878], [9.293, 4.588, 24.684], [4.04, 10.165, 22.875], [2.442, 6.371, 16.407], [6.246, 1.987, 16.614], [4.044, 7.444, 22.676], [9.633, 3.676, 20.091], [0.694, 1.228, 18.997], [7.534, 10.164, 22.877], [9.285, 11.278, 23.162], [7.538, 7.446, 22.676], [9.286, 2.144, 24.634], [2.238, 6.186, 21.091], [0.686, 7.376, 20.484], [5.788, 11.282, 23.164], [7.545, 4.915, 22.868], [2.289, 4.585, 24.678], [0.698, 2.496, 20.608], [5.743, 3.406, 20.952], [9.046, 5.288, 18.896], [9.181, 6.547, 20.883], [0.54, 7.446, 22.675], [5.793, 6.032, 23.153], [5.789, 2.147, 24.641], [0.537, 8.689, 24.264], [9.302, 1.217, 20.995], [4.039, 8.69, 24.264], [4.097, 11.186, 18.933], [9.284, 9.834, 24.689], [5.848, 6.19, 21.012], [3.203, 4.85, 17.376], [2.339, 11.442, 21.054], [7.335, 7.601, 20.59], [0.538, 3.442, 24.258], [2.288, 7.39, 24.631], [4.043, 4.914, 22.866], [2.288, 2.143, 24.631], [0.536, 2.195, 22.675], [5.46, 8.59, 20.265], [7.561, 2.629, 20.493], [7.535, 8.689, 24.266], [2.368, 3.452, 20.467], [4.339, 2.148, 17.019], [2.288, 11.277, 23.159], [6.01, 10.302, 19.369], [3.984, 7.122, 20.526], [2.563, 8.493, 20.244], [6.178, 9.166, 17.58], [3.624, 11.133, 15.972], [2.071, 9.432, 17.571], [4.046, 2.195, 22.677], [2.288, 9.833, 24.687], [4.054, 2.328, 20.504], [4.101, 6.007, 18.893], [7.536, 2.195, 22.678], [0.54, 4.915, 22.864], [5.785, 9.836, 24.693], [2.292, 6.029, 23.153], [9.289, 7.392, 24.633], [5.791, 4.59, 24.679], [1.557, 8.94, 14.892], [3.776, 8.572, 15.978], [5.58, 4.764, 19.526], [0.867, 9.204, 9.842], [9.506, 10.612, 17.203], [0.334, 6.419, 18.805], [6.986, 4.424, 15.738], [3.982, 5.147, 12.822], [10.691, 9.235, 19.807], [7.56, 10.75, 15.778], [5.863, 9.248, 14.492], [1.198, 0.952, 16.127], [4.964, 8.812, 12.009], [5.982, 6.738, 16.494], [10.645, 7.333, 16.359], [0.992, 8.239, 13.215], [9.127, 5.208, 16.975], [3.572, 1.175, 11.451], [7.367, 4.166, 19.095]]}, "run_times": ["melt and quench of 2 cells with the learned potential PET-MAD, 64 runs (163 atoms): 2,132 to 4,833 s each on 4 vCPUs (AMD EPYC, Intel Xeon).", "r²SCAN relaxation, 127 runs (163 atoms): 269 to 2,180 s each on 16 vCPUs (AMD EPYC, Intel Xeon).", "HSE06 single point, 4 runs (163 atoms): 701 to 1,604 s each on 16 vCPUs (AMD EPYC, Intel Xeon)."]}